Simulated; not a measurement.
{"title": "A matched pair for the selective deposition of HfO₂: Hf(MeCp)₂Me(OMe), with AcOH as the inhibitor, on W(110) and on SiO₂", "precursor": "Hf(MeCp)₂Me(OMe) [methoxo(methyl)bis(methylcyclopentadienyl)hafnium]", "inhibitor": "AcOH [acetic acid]", "co-reactant": "H₂O [water]", "series": ["Selective deposition: each precursor, after AcOH [acetic acid], on two surfaces. The first is bare W(110), and the second is amorphous SiO₂ with 4.1 OH per nm²", "Selective deposition: Hf(MeCp)₂Me(OMe) [methoxo(methyl)bis(methylcyclopentadienyl)hafnium], after each inhibitor, on two surfaces. The first is bare W(110), and the second is amorphous SiO₂ with 4.1 OH per nm²"], "method": "Plane-wave PAW DFT, on periodic slabs. Learned potentials quenched any glass and proposed the poses and paths, and r²SCAN+rVV10 refined the lowest, so it gives the structures, bond lengths and charges. The other functionals' energies are single points on those structures, with hybrids only where the slab has a gap. A lower pose or path may exist, and only a few sorts of first reaction were searched. On a layer those were up to three sorts at what is left of the surface, and one attack on the inhibitor.", "known_errors": "Such calculations failed our test of whether they predict a measured selectivity. A kinetic rule, which we fixed beforehand, turned their energies into a call of growth on one surface, on the other, or with no selectivity. It was right for 22 of 50 published cases (44%), where always saying “no selectivity” is right for 25. Of the 25 selective cases it got 6 and had 3 backwards, and it called 9 of the other 25 selective. Where all the functionals agreed it was right for 19 of 38. On 24 further cases it got 11, as does that same guess. This tests the slabs, the energies and that rule together, and says nothing of any one energy's accuracy. The simpler comparisons of rates that are given here weren't tested themselves, and neither they nor the methods' agreement should be read as a forecast of whether or where a film grows. Each surface is one small, ideal patch, which is taken to stay as it is. A rate is that of the most reactive site that was found, however scarce, so a face with few such sites can seem as reactive as one with many. Steps, grain boundaries, dirt, later reactions, the precursor's decomposition in the gas and the growth of nuclei are left out, so a ratio of first steps' rates isn't a film's selectivity. This method's transition states missed our check against measurements: r²SCAN+rVV10 put 18 of 19, mostly of small molecules on silicon and metals, lower against the gas than experiments do, and was off by 0.38 eV on average (76% of their mean size, or 3.7 decades in a rate at 250 °C), and rev-vdW-DF2 by 0.30 eV (59%). A second check judged r²SCAN+rVV10's mean errors by pass marks that we fixed beforehand. Its measurements are mostly of small molecules, and its desorptions mostly of weakly bound ones, near 200 K. The 55 free-energy barriers to desorption from metals were 22% off, mostly too high, which passes, but is no better than guessing one value for all (rev-vdW-DF2 was 30% off, mostly too low, and misses). Without Au and Ag r²SCAN+rVV10's error is 32%, which would miss. The 31 on bare oxides and graphite were 18% off, which passes (rev-vdW-DF2 was 29% off, and misses). The 20 prefactors of desorption were 1.5 decades off, mostly too high, which only just passes, but is no better than guessing one value for all. The 16 free-energy barriers to a first reaction on metals were 26% off, mostly too low, which misses (rev-vdW-DF2 was 26% off, mostly too low, and misses). The 14 free-energy barriers to a layer's decomposition on metals were 51% off, mostly too high, which misses, and is no better than guessing one value for all (rev-vdW-DF2 was 50% off, and misses). The worst was four times too high, in a perfect layer that left its fragments no free site, and 3 more layers gave no value. The 10 chances that a precursor reacts at a collision were 4.2 decades off, too high in 8, which misses, and is no better than guessing one value for all (rev-vdW-DF2 was 4.0 decades off, too high in 8, and misses). About half of those references are our estimates from the dose that saturates a face, whereas the calculation is for its best site. The 12 chances that H₂ or CH₄ reacts at a collision with a metal were 1.6 decades off, too high in 12, which passes (rev-vdW-DF2 was 1.0 decades off, too high in 10, and passes). The 43 full layers' densities were 27% off, which misses. On metals the outcome was right for 42 of 43 molecules that react on heating, and 18 of 27 that leave whole, which misses. Another 5 of its slowest cases hadn't ended. No rate was checked for a precursor of Mo, Ru or Hf, on a native oxide, or for any precursor on a layer. The SiO₂ slab isn't in its lowest form. The values here count from the slab as it was prepared, unless they say otherwise.", "definitions": "Energies are electronic ones, in eV, with no zero-point term. A binding energy, a top and a reaction energy count from the surface and the molecule apart, and are negative where they lie lower. A reaction's top is its highest saddle, or what stands in for one, and its products may lie higher still. Its barrier is that top above the whole molecule's bound state, as it's given. No barrier was searched between that state and the gas or a path's start, so the desorption barrier is taken as the binding's size. A reaction's values are those of the site where its path was followed, and its product may lie lower at another. A table of the fastest reaction's rates takes each method's own fastest at each temperature. But on a layer each reaction's way in from the gas was followed too, and gives the top where it's the harder step. A layer's loss counts from the intact layer, with any co-reactant apart. It's that of one of the better-held molecules, so a weaker one may go sooner, and the last ones later. A method that has no value for it is given r²SCAN+rVV10's in the fates. Those and the uptakes are a freshly dosed layer's, before any co-reactant. A star marks what is bound to the surface, and ·H a molecule or ligand that has taken up a hydrogen.", "rates": {"about": "Rates are by transition-state theory, from each named method's energies on r²SCAN+rVV10's structures, with a value for each temperature. The spread is the range of the methods' logarithms. rev-vdW-DF2 and optB88-vdW are close kin, so their agreement shows little. Gases are ideal, with their translation, rigid rotation, symmetry number and spin. Calculated vibrations are r²SCAN+rVV10's harmonic ones, of the whole molecule and of the surface's light atoms that it engages. A small imaginary one counts as real, and any under 50 cm⁻¹ is raised to that. Estimated vibrations come from a rule of ours, which turns a gas's rigid motions into soft vibrations and is fitted to calculated ones, so their prefactors are only typical ones. On 919 calculated states, most of them outside that fit, it misses the free energy's thermal part by 12% on average (about 13-fold in a rate at 280 °C), and by far more with bulky ligands, so it's shifted to match a like calculated state where there is one. For a bulky precursor that is bonded or reacting on an insulator's layer, that shift instead comes from fits of ours to how tightly its structure is held, made on about 4,000 calculated states. With each face left out in turn, they miss those states' thermal part by 5% on average (about threefold in a rate at 250 °C). They're less sure in the most crowded states, and at a top that is no saddle. On a conductor's layer the same fits are used, and are less sure, since they were made on insulators. They're corrected there by half of their mean miss on the clean face, for that precursor or else for others. Every site is taken to cover 0.2 nm², to match the calculated one, to ignore its neighbours and to trap each molecule that strikes it while it's empty. Desorption follows from that by detailed balance. “At once” marks a constant over kT/h, about 10¹³ s⁻¹, where this theory fails and no spread is given. A reaction's rate is how fast an unreacted site is converted for good, if that were its only reaction. A product can fall back until its by-product leaves, or until a further step uses it up, which is assumed to take a second. Only the time that a site spends unreacted is counted, so a rate can exceed that step's. A layer's group that leaves as a molecule counts as lost only once it's in the gas. An H atom that splits off an arriving molecule on a metal is assumed not to return. The rate includes the wait for a molecule, so it can't exceed the collisions, and methods that all reach that limit may still differ on the barrier. Tunnelling, other conformers and a weakly bound molecule's free gliding are left out, so the spread isn't the whole error. These are single steps on an ideal face, and not rates of growth.", "celsius": [150, 250, 350], "pressures_Pa": {"precursor": 10, "inhibitor": 100, "co-reactant": 100}}, "surfaces": {"W(110)": {"is": "bare W(110)", "work_function_eV": {"r²SCAN+rVV10": 4.99}}, "SiO₂": {"is": "amorphous SiO₂ with 4.1 OH per nm²", "note": "This is one patch of 1.5 nm² of one glass, whose sites differ from each other and from other patches'. It has strained small rings, and hollows about 5 Å deep.", "its_form_here": "These are the values of another form of the surface, 0.02 eV below the prepared one in r²SCAN+rVV10, to which it relaxed once a molecule was taken off.", "slab's_band_edges_from_the_vacuum_eV": {"r²SCAN+rVV10": {"highest_filled": -7.93, "lowest_empty": -1.73}, "HSE06-D3(BJ)": {"highest_filled": -8.87, "lowest_empty": -1.54}}}}, "precursor_on_the_clean_surfaces": {"SiO₂": {"cell": "1.45 nm², 101 atoms before the gas, 1×1 k-points and 540 eV", "whole_molecule": {"held_by": "1 hydrogen bond between its O and the face's H", "shortest_distances_Å": {"its O to the face's H": 1.56}, "its_most_stretched_bond": "Hf–O, by 4%", "bader_charge_of_the_bound_molecule_e": 0.09, "binding_energy_eV": {"r²SCAN+rVV10": -1.55, "rev-vdW-DF2": -1.45, "optB88-vdW": -1.84, "HSE06-D3(BJ)": -1.7, "ωB97M-V": -1.61, "spread": "0.39 eV (25%)"}, "vibrations": "calculated", "desorption": {"log10_prefactor_per_second_at_250_C": 20.0, "log10_rate_constant_per_second": {"r²SCAN+rVV10": [2.6, 6.0, 8.2], "rev-vdW-DF2": [3.8, 6.9, 9.0], "optB88-vdW": [-0.9, 3.1, 5.8], "HSE06-D3(BJ)": [0.8, 4.5, 6.9], "ωB97M-V": [1.9, 5.4, 7.7], "spread": [4.7, 3.8, 3.2]}}}, "fastest_reaction_by_r²SCAN+rVV10_at_250_C": {"equation": "O–H* + Hf(MeCp)₂Me(OMe) → O–Hf(MeCp)₂(OMe)* + CH₄", "doubts": ["Some of these results are doubtful; see the notes after them."], "sort": "exchange of its Me with the face's O–H", "lengths_at_its_top_Å": {"O–H, parting": 1.29, "Hf–C, parting": 2.41, "H–C, forming": 1.38, "Hf–O, forming": 3.57}, "reaction_energy_with_the_by_product_in_the_gas_eV": {"r²SCAN+rVV10": -2.88, "rev-vdW-DF2": -2.74, "optB88-vdW": -3.15, "HSE06-D3(BJ)": -2.94, "ωB97M-V": -2.95, "spread": "0.41 eV (14%)"}, "desorption_barrier_of_the_by_product_eV": "The products lie under 0.1 eV higher apart than where the path ended, which may be a strained state.", "vibrations": "calculated and estimated", "log10_prefactor_per_second_at_250_C": 12.4, "notes_on_the_results": {"doubts": ["Another proposed path, which might be lower, came to nothing in DFT."]}}, "other_reactions": [{"equation": "O–H* + Hf(MeCp)₂Me(OMe) → O–Hf(MeCp)₂Me* + MeOH", "r²SCAN+rVV10": {"reaction_energy_with_the_by_product_in_the_gas_eV": -1.07}}]}}, "inhibitor_on_the_clean_surfaces": {"W(110)": {"doubts": ["Some of these results are doubtful; see the notes after them."], "whole_molecule": {"held_by": "1 bond between its C and the face's W and 3 bonds between its O and the face's W", "shortest_distances_Å": {"its C to the face's W": 2.2, "its O to the face's W": 2.11}, "its_most_stretched_bond": "C–O, by 21%", "bader_charge_of_the_bound_molecule_e": -1.06, "binding_energy_eV": {"r²SCAN+rVV10": -2.12, "rev-vdW-DF2": -1.82, "optB88-vdW": -1.83, "spread": "0.30 eV (14%)"}, "vibrations": "calculated", "desorption": {"log10_prefactor_per_second_at_250_C": 18.9, "log10_rate_constant_per_second": {"r²SCAN+rVV10": [-5.9, -1.2, 2.0], "rev-vdW-DF2": [-2.4, 1.7, 4.5], "optB88-vdW": [-2.5, 1.6, 4.4], "spread": [3.5, 2.9, 2.5]}}}, "fastest_reaction_by_r²SCAN+rVV10_at_250_C": {"equation": "AcOH → OAc* + H*, by O–H scission", "sort": "scission of its O–H bond", "lengths_at_its_top_Å": {"O–H, parting": 1.28}, "bader_charge_of_the_gas's_atoms_at_its_end_e": -1.18, "reaction_energy_eV": {"r²SCAN+rVV10": -3.07, "rev-vdW-DF2": -2.72, "optB88-vdW": -2.76, "spread": "0.35 eV (11%)"}, "vibrations": "calculated and estimated", "log10_prefactor_per_second_at_250_C": 15.1}, "other_reactions": [{"equation": "AcOH → C₂H₃O₂* + H*, by C–H scission", "doubts": ["Some of these results are doubtful; see the notes after them."], "r²SCAN+rVV10": {"reaction_energy_eV": -2.24}, "notes_on_the_results": {"doubts": ["Its reaction energy is that of a lower form of the product, to which no way was calculated."]}}], "notes_on_the_results": {"doubts": ["The bound molecule has a bond far longer than in the gas (C–O, by 21%), so it's only loosely called whole."]}}, "SiO₂": {"cell": "1.45 nm², 101 atoms before the gas, 1×1 k-points and 540 eV", "whole_molecule": {"held_by": "2 hydrogen bonds between its O and the face's H and 1 hydrogen bond between its H and the face's O", "shortest_distances_Å": {"its O to the face's H": 1.74, "its H to the face's O": 1.82}, "bader_charge_of_the_bound_molecule_e": 0.03, "binding_energy_eV": {"r²SCAN+rVV10": -1.1, "rev-vdW-DF2": -1.05, "optB88-vdW": -1.18, "HSE06-D3(BJ)": -1.12, "ωB97M-V": -1.06, "spread": "0.13 eV (12%)"}, "vibrations": "calculated", "desorption": {"log10_prefactor_per_second_at_250_C": 17.8, "log10_rate_constant_per_second": {"r²SCAN+rVV10": [5.9, 8.2, 9.7], "rev-vdW-DF2": [6.5, 8.7, 10.1], "optB88-vdW": [4.9, 7.4, 9.0], "HSE06-D3(BJ)": [5.7, 8.0, 9.6], "ωB97M-V": [6.4, 8.6, 10.0], "spread": [1.6, 1.3, 1.1]}}}, "fastest_reaction_by_r²SCAN+rVV10_at_250_C": {"equation": "OH* + AcOH → OAc* + H₂O", "sort": "condensation of its O–H with the face's O–H group", "lengths_at_its_top_Å": {"O–H, parting": 1.17, "Si–O, parting": 1.78, "H–O, forming": 1.22, "Si–O, forming": 1.84}, "reaction_energy_with_the_by_product_in_the_gas_eV": {"r²SCAN+rVV10": 0.02, "rev-vdW-DF2": 0.08, "optB88-vdW": -0.01, "HSE06-D3(BJ)": 0.03, "ωB97M-V": -0.02, "spread": "0.10 eV"}, "the_same_with_the_product_settled_to_a_lower_form_which_the_rates_do_not_use_eV": {"r²SCAN+rVV10": -0.14, "rev-vdW-DF2": -0.14, "optB88-vdW": -0.2, "HSE06-D3(BJ)": -0.17, "ωB97M-V": -0.16, "spread": "0.06 eV (43%)"}, "desorption_barrier_of_the_by_product_eV": {"r²SCAN+rVV10": 0.55, "rev-vdW-DF2": 0.53, "optB88-vdW": 0.59, "HSE06-D3(BJ)": 0.54, "ωB97M-V": 0.48, "spread": "0.11 eV (20%)"}, "vibrations": "calculated", "log10_prefactor_per_second_at_250_C": 12.2}, "other_reactions": [{"equation": "AcOH → OAc* + H*, by O–H scission, opening one of the face's Si–O bonds", "doubts": ["Its top is the highest structure on the lowest way through all that DFT's search calculated, and may be no true saddle.", "Some of these results are doubtful; see the notes after them."], "r²SCAN+rVV10": {"reaction_energy_eV": -0.92}, "notes_on_the_results": {"doubts": ["At 250 °C its product mostly falls back.", "Its top has no imaginary vibration among the atoms that were moved, so it's very flat, or needs more of the face to move."]}}]}}, "inhibitor_layers": {"W(110)": {"molecules_in_the_cell": 11, "molecules_per_nm2": 7.4, "height_Å": 4.7, "bonds_to_the_face": {"O–W": {"for_each_molecule": 1.9, "mean_Å": 2.08}}, "share_of_the_face_hidden_from_above": 0.98, "widest_opening_from_above_Å": 0.5, "widest_opening_with_one_missing_Å": 0.9, "energy_of_adding_the_first_eV": {"r²SCAN+rVV10": -2.27, "rev-vdW-DF2": -2.1, "optB88-vdW": -2.2, "spread": "0.17 eV (7%)"}, "loss_by_heat": {"equation": "C₂H₃O₂* → C₂H₃O* + O*", "doubts": ["An acid's layer on a metal may also decompose by C–H scission, which wasn't searched, and so may go far sooner than this.", "Some of these results are doubtful; see the notes after them."], "reaction_energy_eV": {"r²SCAN+rVV10": 2.0, "rev-vdW-DF2": 1.94, "optB88-vdW": 1.96, "spread": "0.06 eV (3%)"}, "vibrations": "calculated and estimated", "log10_rate_of_crossing_its_top_per_molecule_per_second": {"r²SCAN+rVV10": [-12.4, -7.5, -4.1], "rev-vdW-DF2": [-11.5, -6.8, -3.5], "optB88-vdW": [-12.0, -7.2, -3.9], "spread": [0.9, 0.7, 0.6]}, "notes_on_the_results": {"doubts": ["By r²SCAN+rVV10 at 250 °C its product mostly falls back, so its rate of crossing is an upper limit on its decomposing by this path.", "In C₂H₃O₂* → C₂H₃O* + O* nothing was followed to the gas. Its products lie where the path ended, which may be far above their lowest places. So the molecule may decompose nearly as fast as it crosses that top.", "The layer is crowded, in that its weakest molecule gains 1.5 eV less than a lone one in r²SCAN+rVV10. Any one molecule's loss can relieve that, so a fast loss may only thin the layer."]}}, "loss_by_H₂O": {"equation": "C₂H₃O₂* + H₂O → AcOH + OH*", "doubts": ["Some of these results are doubtful; see the notes after them."], "reaction_energy_with_the_by_product_in_the_gas_eV": {"r²SCAN+rVV10": 1.15, "optB88-vdW": 1.14}, "the_same_with_the_product_settled_to_a_lower_form_which_the_rates_do_not_use_eV": {"r²SCAN+rVV10": 0.74, "rev-vdW-DF2": 0.55, "optB88-vdW": 0.64, "spread": "0.19 eV (26%)"}, "vibrations": "calculated", "log10_rate_per_molecule_per_second": {"r²SCAN+rVV10": [-23.5, -18.8, -15.6], "rev-vdW-DF2": [-25.2, -20.2, -16.8], "optB88-vdW": [-25.2, -20.1, -16.7], "spread": [1.7, 1.4, 1.2]}, "notes_on_the_results": {"doubts": ["Its saddle is DFT's version of a proposed path's top, and wasn't joined to the reactants and the product, so a higher one may lie on the way.", "The layer is crowded, in that its weakest molecule gains 1.5 eV less than a lone one in r²SCAN+rVV10. Any one molecule's loss can relieve that, so a fast loss may only thin the layer."]}}}, "SiO₂": {"form": "a layer of C₂H₃O₂ from AcOH, held by O–Si bonds, in place of some of the face's OH (AcOH + OH* → C₂H₃O₂* + H₂O)", "molecules_in_the_cell": 5, "molecules_per_nm2": 3.4, "height_Å": 2.2, "bonds_to_the_face": {"O–Si": {"for_each_molecule": 1.0, "mean_Å": 1.65}}, "hydrogen_bonds": {"the face's O–H to its O": {"for_each_molecule": 0.2, "mean_Å": 1.73}}, "share_of_the_face_hidden_from_above": 0.6, "widest_opening_from_above_Å": 4.5, "widest_opening_with_one_missing_Å": 7.0, "face's_protons_left_in_the_cell": {"O–H": 1}, "energy_of_adding_the_first_eV": {"r²SCAN+rVV10": -0.14, "rev-vdW-DF2": -0.14, "optB88-vdW": -0.2, "HSE06-D3(BJ)": -0.17, "ωB97M-V": -0.16, "spread": "0.06 eV (43%)"}, "loss_by_heat": {"equation": "C₂H₃O₂* + H* → AcOH", "doubts": ["Some of these results are doubtful; see the notes after them."], "reaction_energy_with_the_by_product_in_the_gas_eV": {"r²SCAN+rVV10": 1.58, "rev-vdW-DF2": 1.35, "optB88-vdW": 1.54, "HSE06-D3(BJ)": 1.57, "ωB97M-V": 1.6, "spread": "0.25 eV (16%)"}, "vibrations": "calculated", "log10_rate_per_molecule_per_second": {"r²SCAN+rVV10": [0.2, 3.3, 5.2], "rev-vdW-DF2": [2.6, 4.8, 6.3], "optB88-vdW": [0.8, 3.9, 5.8], "HSE06-D3(BJ)": [0.0, 2.8], "ωB97M-V": [0.0, 3.3, 5.2]}, "notes_on_the_results": {"doubts": ["The step C₂H₃O₂* + H* → AcOH uses up a cell's 1 remaining acidic H, so by itself it can take at most 1 of its 5 molecules, and only thins the layer.", "The layer is crowded, in that its weakest molecule gains 0.3 eV less than a lone one in r²SCAN+rVV10. Any one molecule's loss can relieve that, so a fast loss may only thin the layer."]}}, "loss_by_H₂O": {"equation": "C₂H₃O₂* + H₂O → AcOH + OH*", "doubts": ["Some of these results are doubtful; see the notes after them."], "reaction_energy_with_the_by_product_in_the_gas_eV": {"r²SCAN+rVV10": 0.1, "rev-vdW-DF2": 0.1, "optB88-vdW": 0.23, "HSE06-D3(BJ)": 0.15, "ωB97M-V": 0.18, "spread": "0.13 eV (130%)"}, "vibrations": "calculated", "log10_rate_per_molecule_per_second": {"r²SCAN+rVV10": [2.2, 2.0, 1.9], "rev-vdW-DF2": [1.5, 1.4, 1.3], "optB88-vdW": [1.3, 1.3, 1.2], "HSE06-D3(BJ)": [0.7, 0.7, 0.8], "ωB97M-V": [-0.1, 0.1, 0.3], "spread": [2.3, 1.9, 1.6]}, "notes_on_the_results": {"doubts": ["One of its bonds parts where no saddle was located, so its saddle is that of another stage.", "The layer is crowded, in that its weakest molecule gains 0.3 eV less than a lone one in r²SCAN+rVV10. Any one molecule's loss can relieve that, so a fast loss may only thin the layer."]}}}}, "precursor_on_a_full_layer": {"W(110)": {"whole_molecule": {"held_by": "no bond or hydrogen bond, going by distances", "shortest_distances_Å": {"its H to an inhibitor's H": 2.28}, "height_of_its_Hf_above_the_undisturbed_layer's_highest_heavy_atom_Å": 4.1, "bader_charge_of_the_bound_molecule_e": 0.0, "binding_energy_eV": {"r²SCAN+rVV10": -0.65, "rev-vdW-DF2": -0.54, "optB88-vdW": -0.81, "spread": "0.27 eV (42%)"}, "vibrations": "estimated", "desorption": {"log10_rate_constant_per_second": {"r²SCAN+rVV10": [12.4, "at once", "at once"], "rev-vdW-DF2": ["at once", "at once", "at once"], "optB88-vdW": [10.5, 12.1, "at once"]}}}}, "SiO₂": {"note": "These take the layer as given, though r²SCAN+rVV10 doesn't show it to stay at 150 or 250 or 350 °C.", "cell": "1.45 nm², with 126 atoms in the slab and its layer, 1×1 k-points and a cutoff of 540 eV", "whole_molecule": {"held_by": "no bond or hydrogen bond, going by distances", "shortest_distances_Å": {"its H to an inhibitor's O": 2.38}, "height_of_its_Hf_above_the_undisturbed_layer's_highest_heavy_atom_Å": 1.2, "bader_charge_of_the_bound_molecule_e": 0.02, "binding_energy_eV": {"r²SCAN+rVV10": -0.87, "rev-vdW-DF2": -0.76, "HSE06-D3(BJ)": -0.91, "ωB97M-V": -0.98}, "vibrations": "estimated", "desorption": {"log10_prefactor_per_second_at_250_C": 18.8, "log10_rate_constant_per_second": {"r²SCAN+rVV10": [9.7, 11.5, 12.6], "rev-vdW-DF2": [11.0, 12.5, "at once"], "optB88-vdW": [6.6, 8.9, 10.5], "HSE06-D3(BJ)": [9.2, 11.1, 12.3], "ωB97M-V": [8.4, 10.4, 11.7], "spread": [4.4, 3.6, null]}}}, "fastest_reaction_by_r²SCAN+rVV10_at_250_C": {"equation": "O–H* + Hf(MeCp)₂Me(OMe) → O–Hf(MeCp)₂(OMe)* + CH₄", "sort": "exchange of its Me with the face's O–H", "lengths_at_its_top_Å": {"O–H, parting": 1.24, "Hf–C, parting": 2.51, "H–C, forming": 1.42, "Hf–O, forming": 3.49}, "reaction_energy_with_the_by_product_in_the_gas_eV": {"r²SCAN+rVV10": -0.86, "rev-vdW-DF2": -0.68, "optB88-vdW": -1.16, "HSE06-D3(BJ)": -0.66, "ωB97M-V": -0.87, "spread": "0.50 eV (58%)"}, "desorption_barrier_of_the_by_product_eV": {"r²SCAN+rVV10": 0.15, "rev-vdW-DF2": 0.14, "optB88-vdW": 0.19, "HSE06-D3(BJ)": 0.17, "ωB97M-V": 0.17, "spread": "0.05 eV (33%)"}, "vibrations": "calculated and estimated", "log10_prefactor_per_second_at_250_C": 11.5}, "other_reactions": [{"equation": "[C₂H₃O₂]* + Hf(MeCp)₂Me(OMe) → Me* + [C₂H₃O₂]Hf(MeCp)₂(OMe), where the inhibitor's group is in square brackets", "doubts": ["Some of these results are doubtful; see the notes after them."], "r²SCAN+rVV10": {"reaction_energy_with_the_by_product_in_the_gas_eV": -0.68}, "notes_on_the_results": {"doubts": ["Its saddle wasn't followed down to the reactants and the products."]}}]}}, "precursor_on_a_layer_with_one_molecule_missing": {"W(110)": {"whole_molecule": {"held_by": "no bond or hydrogen bond, going by distances", "shortest_distances_Å": {"its H to an inhibitor's H": 2.21}, "height_of_its_Hf_above_the_undisturbed_layer's_highest_heavy_atom_Å": 4.2, "bader_charge_of_the_bound_molecule_e": 0.0, "binding_energy_eV": {"r²SCAN+rVV10": -0.55, "rev-vdW-DF2": -0.46, "optB88-vdW": -0.73, "spread": "0.27 eV (49%)"}, "vibrations": "estimated", "desorption": {"log10_rate_constant_per_second": {"r²SCAN+rVV10": ["at once", "at once", "at once"], "rev-vdW-DF2": ["at once", "at once", "at once"], "optB88-vdW": [11.4, 12.8, "at once"]}}}, "fastest_reaction_by_r²SCAN+rVV10_at_250_C": {"equation": "Hf(MeCp)₂Me(OMe) → C₁₄H₁₉HfO* + H*, by C–H scission", "doubts": ["Some of these results are doubtful; see the notes after them."], "sort": "scission of one of its C–H bonds", "lengths_at_its_top_Å": {"C–H, parting": 1.89}, "vibrations": "estimated", "log10_prefactor_per_second_at_250_C": 10.2, "notes_on_the_results": {"doubts": ["Its saddle wasn't followed down to the reactants and the products.", "Its product has a HfC₁₄H₁₉O with no bond to the face or the layer. Whether that would stay wasn't calculated."]}}}, "SiO₂": {"note": "These take the layer as given, though r²SCAN+rVV10 doesn't show it to stay at 150 or 250 or 350 °C.", "cell": "1.45 nm², with 121 atoms in the slab and its layer, 1×1 k-points and a cutoff of 540 eV", "whole_molecule": {"held_by": "hydrogen bonding of its O to the face's H", "shortest_distances_Å": {"its O to the face's H": 1.62}, "height_of_its_Hf_above_the_undisturbed_layer's_highest_heavy_atom_Å": 0.1, "bader_charge_of_the_bound_molecule_e": 0.06, "binding_energy_eV": {"r²SCAN+rVV10": -1.07, "rev-vdW-DF2": -0.98, "optB88-vdW": -1.34, "HSE06-D3(BJ)": -1.11, "ωB97M-V": -1.15, "spread": "0.36 eV (34%)"}, "vibrations": "estimated", "desorption": {"log10_prefactor_per_second_at_250_C": 18.8, "log10_rate_constant_per_second": {"r²SCAN+rVV10": [7.3, 9.5, 11.0], "rev-vdW-DF2": [8.4, 10.4, 11.8], "optB88-vdW": [4.2, 7.0, 8.8], "HSE06-D3(BJ)": [6.8, 9.1, 10.7], "ωB97M-V": [6.4, 8.8, 10.3], "spread": [4.2, 3.4, 3.0]}}}, "fastest_reaction_by_r²SCAN+rVV10_at_250_C": {"equation": "O–H* + Hf(MeCp)₂Me(OMe) → O–Hf(MeCp)₂(OMe)* + CH₄", "sort": "exchange of its Me with the face's O–H", "lengths_at_its_top_Å": {"O–H, parting": 1.29, "Hf–C, parting": 2.39, "H–C, forming": 1.34, "Hf–O, forming": 3.15}, "reaction_energy_with_the_by_product_in_the_gas_eV": {"r²SCAN+rVV10": -2.08, "rev-vdW-DF2": -2.0, "optB88-vdW": -2.39, "HSE06-D3(BJ)": -2.2, "ωB97M-V": -2.18, "spread": "0.39 eV (19%)"}, "desorption_barrier_of_the_by_product_eV": {"r²SCAN+rVV10": 0.17, "rev-vdW-DF2": 0.15, "optB88-vdW": 0.23, "HSE06-D3(BJ)": 0.15, "ωB97M-V": 0.19, "spread": "0.08 eV (47%)"}, "vibrations": "calculated and estimated", "log10_prefactor_per_second_at_250_C": 13.0}, "other_reactions": [{"equation": "O–H* + Hf(MeCp)₂Me(OMe) → O–Hf(MeCp)₂Me* + MeOH", "r²SCAN+rVV10": {"reaction_energy_with_the_by_product_in_the_gas_eV": -0.46}}, {"equation": "[C₂H₃O₂]* + Hf(MeCp)₂Me(OMe) → Me* + [C₂H₃O₂]Hf(MeCp)₂(OMe), where the inhibitor's group is in square brackets", "doubts": ["Some of these results are doubtful; see the notes after them."], "r²SCAN+rVV10": {"reaction_energy_with_the_by_product_in_the_gas_eV": -0.7}, "notes_on_the_results": {"doubts": ["Its saddle wasn't followed down to the reactants and the products."]}}]}}, "comparison": {"about": "These are calculated steps on ideal slabs, and no forecast of whether or where a film grows, even where the methods agree. A rule that we built on such steps called 22 of 50 published cases of selective deposition rightly (44%), where always saying “no selectivity” gets 25. What follows comes from the same states as the rates above. The precursor's uptake is how often an empty site gains it for at least a second. Where the bound molecule stays that long, every collision is assumed to count, less any that a calculated saddle before that state turns back. Otherwise it's the collisions times the chance of its likeliest reaction that leaves its central atom there. It has a range where a product can fall back or carry that atom off, or where the whole molecule, if it ignored its neighbours, would fill most sites but leaves within a second, as the further step that uses that state up takes a second or no time. Where r²SCAN+rVV10 has a by-product leave within that second, its calculated exit is the further step, and gives no range. By our own criterion the inhibitor stays where a lone molecule takes the layer's form within 100 s at 100 Pa, and then can't return to the gas within a second. A form that loses an H to a metal, or an acidic one to a bare metallic nitride's N or a metal's adsorbed O (whose hop to the metal is assumed), stays instead unless it's over 0.2 eV uphill in free energy, with that H adsorbed or gone as H₂ at 0.1 Pa, and always where we lack the H's energy. The layer is then taken to be complete, unless heat removes one of its molecules, or takes one over the top of a scission on a metal (other than a β hydrogen's), within a second, which may only thin it, and the precursor then has no rate. Nor has it where a form that wouldn't last crosses such a top, or loses one of two fragments other than H, sooner than it returns to the gas. Otherwise, where no form stays the surface is taken to be clean, though a few molecules may still break there, and where only another form does, whose layer wasn't calculated, the precursor has no rate. A layer is full by our own cut-off on what a further molecule gains, and a missing molecule's site is as it was before the inhibitor came. Further bonds, cross-links and reactions of a molecule's leftover ligands are left out, and only a few sorts of loss were searched. A form that has given off a by-product is assumed not to return, though on a hydroxylated oxide it might, by taking a neighbouring OH's proton.", "the_inhibitor's_fate": {"W(110)": {"note": "These leave out a possible way of decomposing, which wasn't searched.", "r²SCAN+rVV10": ["stays", "stays", "stays"], "rev-vdW-DF2": ["stays", "stays", "stays but may not fill its layer"], "optB88-vdW": ["stays", "stays", "stays"]}, "SiO₂": {"r²SCAN+rVV10": ["is thinned by heat", "is thinned by heat", "is thinned by heat"], "rev-vdW-DF2": ["is thinned by heat", "is thinned by heat", "is thinned by heat"], "optB88-vdW": ["is thinned by heat", "is thinned by heat", "is thinned by heat"], "HSE06-D3(BJ)": ["stays", "is thinned by heat", "is thinned by heat"], "ωB97M-V": ["is thinned by heat", "is thinned by heat", "is thinned by heat"]}}, "log10_of_the_precursor's_uptake_on_W(110)_over_that_on_SiO₂": {"without the inhibitor": {"r²SCAN+rVV10": [0.1, 0.8, 1.8], "rev-vdW-DF2": [0.1, 0.9, 1.9], "optB88-vdW": [0.0, 0.0, 0.1], "spread": [0.1, 0.9, 1.8]}}, "at_250_C": {"the inhibitor": "By r²SCAN+rVV10, on W(110) the inhibitor stays, and on SiO₂ it is thinned by heat. On W(110) the layer may decompose far sooner than calculated, by a scission that wasn't searched. On SiO₂ heat removes a better-held molecule of the layer in about 10^-3 s (C₂H₃O₂* + H* → AcOH, +1.6 eV), but that uses up the acidic H, and so only thins it. What that leaves can differ from the calculated gap. On SiO₂ H₂O removes a better-held molecule of the layer in very roughly 10^-2 s (C₂H₃O₂* + H₂O → AcOH + OH*, +0.1 eV). What that leaves can differ from the calculated gap.", "without the inhibitor": "By r²SCAN+rVV10, on W(110) the precursor binds by 3.1 eV and stays, and is assumed to be taken up at every collision, which is an upper limit, as any barrier on its way in is left out. On W(110) its bound state already has a bond far longer than in the gas, and so is partly reacted. On SiO₂ the precursor is taken up by reacting (O–H* + Hf(MeCp)₂Me(OMe) → O–Hf(MeCp)₂(OMe)* + CH₄), at about 10^3 s⁻¹. Its calculated uptake is within tenfold on the two by all 3 methods. It's over 1 s⁻¹ on both by all 3 methods."}}}